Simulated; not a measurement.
{"formula": "K2SmP2S7", "space_group": "C2", "property": "relaxed structure and formation energy", "method": {"name": "r²SCAN+rVV10", "program": "our DFT code", "known_error": "On compounds with a large volume per atom in our tests, it missed measured formation enthalpies by 0.06 eV per atom and volumes by 1.7% on average. Its competing phases and elements may have used one too. Put on one zero, their energies agreed within 0.13 meV per atom in nine of ten, but about one magnetic run in fifty ended in another state."}, "notes": ["The hull is built from a list of measured and predicted phases of these elements, in the same method. Most of those were relaxed by a learned potential and then loosely by DFT, which in a few left the potential's cell as it was.", "A label such as K1 counts that element's sites, in the structure's order.", "The formation energy is relative to bcc K, rhombohedral Sm, black P (measured enthalpies usually start from red P or else from white P, which lies higher) and orthorhombic S₈.", "Sm is calculated as trivalent, with its 4f electrons held in the core, so their moment and levels are left out. Its PAW file is pslibrary's, regenerated with an added f projector that was set by agreement with VASP.", "Holding 4f in the core leaves false steps in formation energy from one lanthanide to the next. The energy above the hull mostly cancels these steps. A frozen 4f shell overstates the lanthanides' contraction. In our r²SCAN tests against measured cells, insulators' volumes were typically 2% too large with Pr or Nd and 1 to 2% too small with Dy to Tm, against 0.5% too large with Y, La or Lu. Sm's empty 4f level may really lie below the conduction band, and narrow the gap.", "The gap in r²SCAN+rVV10 is usually too narrow, unless a real 4f level lies inside it."], "caution": "Some of these results are doubtful; see the notes after them.", "values": {"formation_energy_eV_per_atom": -1.207, "energy_above_hull_meV_per_atom": 0, "band_gap_eV": 2.6, "gap_is_direct": false, "least_direct_gap_eV": 2.62, "density_g_per_cm3": 2.73, "volume_Å3_per_atom": 26.06, "magnetic_order_without_4f_moments": "none", "dimensions_of_bonding": 3, "is_polar": true, "nearest_neighbours_Å": {"P–S": 2.0, "Sm–S": 2.86, "K–S": 3.16}, "neighbours": {"K1": "8 S at 3.16 to 3.81 Å [1 more S at 4.39 Å]", "K2": "9 S at 3.18 to 3.59 Å", "Sm": "8 S at 2.86 to 3.20 Å", "P1": "3 S (1 at 2.00 and 2 at 2.03 Å) and 1 P at 2.21 Å", "P2": "4 S (2 at 2.03, 1 at 2.04 and 1 at 2.06 Å)", "S1 and S5": "1 P at 2.00 to 2.03 Å, 1 Sm at 2.89 to 3.20 Å and 2 K at 3.16 to 3.54 Å", "S2, S3 and S4": "1 P at 2.03 to 2.04 Å, 1 Sm at 2.86 to 2.93 Å and 3 K at 3.23 to 3.59 Å", "S6": "1 P at 2.03 Å, 1 Sm at 2.86 Å and 3 K (1 at 3.47, 1 at 3.59 and 1 at 3.81 Å)", "S7": "1 P at 2.06 Å, 2 Sm at 2.92 and 2.97 Å and 1 K at 3.18 Å"}, "shortest_distances_of_other_pairs_Å": {"Sm–P": 3.42, "K–P": 3.49}, "lowest_mixture_of_other_formulas": [{"formula": "KSmP2S6", "space_group": "P2_1", "share_of_atoms": 0.483, "formation_energy_eV_per_atom": -1.16, "structure_is_from": "OQMD"}, {"formula": "K3PS4", "space_group": "Pnma", "share_of_atoms": 0.267, "formation_energy_eV_per_atom": -1.195, "structure_is_from": "the Materials Project"}, {"formula": "KSmP2S7", "space_group": "P2_1/c", "share_of_atoms": 0.202, "formation_energy_eV_per_atom": -1.081, "structure_is_from": "the Materials Project"}, {"formula": "Sm10S19", "space_group": "P4_2/n", "share_of_atoms": 0.048, "formation_energy_eV_per_atom": -2.143, "structure_is_from": "the Materials Project"}], "energy_above_that_mixture_meV_per_atom": -6}, "structure": {"cell": {"a": 22.51, "b": 6.695, "c": 8.484, "beta": 78.05}, "sites": [["K", "4c", 0.0263, 0, 0.2248], ["K", "4c", 0.1942, -0.0314, 0.637], ["Sm", "4c", 0.1558, 0.4847, 0.0482], ["P", "4c", 0.0304, 0.4971, 0.8796], ["P", "4c", 0.2004, 0.03, 0.226], ["S", "4c", 0.024, 0.4942, 0.279], ["S", "4c", 0.0819, 0.2483, 0.8832], ["S", "4c", 0.0821, 0.7446, 0.888], ["S", "4c", 0.2173, 0.4868, 0.7152], ["S", "4c", 0.1447, 0.7919, 0.2926], ["S", "4c", 0.1591, 0.276, 0.3401], ["S", "4c", 0.2166, 0.0917, 0.9824]], "relaxed_in": "r²SCAN+rVV10", "before_relaxation": {"source": "a calculated one from the Materials Project", "space_group": "C2", "cell": {"a": 22.938, "b": 6.782, "c": 9.051, "beta": 97.05}, "sites": [["K", "4c", 0.0575, 0, 0.1977], ["K", "4c", 0.1859, 0.0027, 0.6207], ["Sm", "4c", 0.1603, 0.4815, 0.0334], ["P", "4c", 0.0151, 0.5006, 0.887], ["P", "4c", 0.2277, 0.021, 0.2073], ["S", "4c", 0.0591, 0.5024, 0.2567], ["S", "4c", 0.0657, 0.2525, 0.8836], ["S", "4c", 0.0686, 0.741, 0.8883], ["S", "4c", 0.184, 0.5045, 0.7306], ["S", "4c", 0.1854, 0.7733, 0.2693], ["S", "4c", 0.1904, 0.2552, 0.3048], ["S", "4c", 0.2143, 0.0795, 0.981]]}}, "notes_on_the_results": {"notes": ["DFT reaches this structure both by itself and after a learned potential has taken the relaxation's first steps. No distortion of lower symmetry was looked for, except any that an order of spins or orbitals brings, so the crystal may be unstable against one.", "The crystal's relaxation moved far from the starting structure.", "Through its 8 S, Sm shares edges with 3 P, and corners with 2 Sm and 2 P. Through its 3 S, P1 shares an edge with 1 Sm, and a corner with 1 Sm. Through its 4 S, P2 shares edges with 2 Sm, and a corner with 1 Sm. That count leaves out K.", "No moments survive from a start with parallel spins.", "The band gap is indirect, from a point near k = (0.57, 0, 0.24) to a point near k = (0.5, 0, 0.43). At their nearest, the two edges' k-points lie 0.15 Å⁻¹ apart. The least direct gap lies at a point near k = (0.55, 0, 0.38). Here k is in the reciprocal axes of the conventional cell."]}, "run_times": {"relaxation_and_ground_state": ["The learned potential PET-OMat, first guess at the structure, which DFT may not use (24 atoms): 11 s on 4 vCPUs (AMD EPYC).", "Our DFT code, r²SCAN+rVV10 single point, 3 runs (24 atoms): from 12 s (15 k-points, spin-polarised) to 17 s (72 k-points) on 16 vCPUs (AMD EPYC), summing to 45 s.", "Our DFT code, r²SCAN+rVV10 relaxation, 3 runs (24 atoms, 15 k-points): from 13 s (2 steps) to 22 s (8 steps) on 16 vCPUs (AMD EPYC), summing to 56 s.", "Our DFT code, r²SCAN+rVV10 single point with band energies, 6 runs (24 atoms, 15 k-points): from 10 s (bands at 10 k-points) to 34 s (bands at 76 k-points) on 16 vCPUs (AMD EPYC), summing to 2.1 min.", "Together these used 61 vCPU-minutes."]}}